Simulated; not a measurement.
{"property": "adsorption energy", "adsorbate": "PH3", "adsorbate_name": "phosphine", "adsorbate_formula": "H3P", "surface": "bare Ta(110)", "series": ["Adsorption of the hydrides of Si, P, S and Cl on bare Ta(110), changing the element", "Adsorption of the hydrides of group 15 on bare Ta(110), changing the element", "Adsorption of PH3 on the close-packed faces of bare metals, changing the metal"], "definition": "The energy of the slab with one adsorbate, less those of the relaxed clean slab and the free adsorbate, so that a negative one means binding. It has no zero-point, thermal or spin–orbit term.", "method": "Plane-wave PAW DFT, with a dipole correction and Gaussian smearing of 0.2 eV, extrapolated to none. r²SCAN+rVV10 relaxed the slabs at a cutoff of 570 eV with a shifted 3×3 mesh. rev-vdW-DF2, vdW-DF2 and RPBE each relaxed the lowest structure and its references again, with no search of its own (so a looser form may be lower in it) and with the slab scaled to its own lattice, at 510 eV (570 for vdW-DF2). The free adsorbate is in a box, at Γ with 0.01 eV of smearing. The DFT code's cutoffs are the middle of a smooth edge, and its single points have its search for lower electronic states. The slab's runs have no spin.", "slab": "The slab was cut from the bulk crystal, with 4 atomic layers. The lowest 2 are held at the bulk's places. Its cell has 64 Ta, and one adsorbate on one side, which is 0.81 per nm².", "search": "The learned potential PET-MAD with D3 and another learned potential proposed poses from 208 starts and 48 further moves. DFT took a few steps in 14 trials, and went on to relax 8. The search was for the whole molecule, and didn't look for its reactions, whose products may lie much lower. Starts were put in contact, so a barrier may lie between the gas and a structure here.", "known_errors": "Against 21 measured energies of atoms, CH₃, CO and NO on late transition metals, most at a higher coverage than ours, r²SCAN+rVV10 failed our check. It missed them by 0.55 eV on average (23% of their mean), always binding too strongly, and changes between like cases by 0.14 eV (38%). The other methods' errors in the energies were 20% in rev-vdW-DF2, 8% in vdW-DF2 and 8% in RPBE. For CO and NO alone r²SCAN+rVV10's error was 51%, and it put CO on another site on 4 of 5 metals where it is measured on top. None of those adsorbates had P. Against the RPA on its own structures, on Cu, Ru, Mo and TiN, r²SCAN+rVV10 bound molecules more strongly by 0.42 eV on average (44%, in 38 cases), and atoms and radicals by 0.45 eV (12%, in 17). rev-vdW-DF2 did so by 21% and 13%. In 70 random cases, two searches that were at least as thorough as this one differed by over 0.05 eV in five (by up to 1.2 eV, or about 50%), and in a sixth only one of them found a minimum with the molecule whole. So a lower structure is missed in a few per cent or more. In 25 cases, 1.3 to 2 times the area moved the energy by 0.02 eV on average (1%), and 0.19 at most. On ten metallic faces two more held layers moved CO's and O's energies by 0.06 eV on average (2%), and by 0.13 at most.", "outcome": "No start stayed whole when DFT relaxed it, even one that began with no bond to the surface, so there is no value for the whole adsorbate. The rest is for the lowest product of those starts or of the same at other sites, which needn't be the lowest that there is.", "energy_of_that_product_eV": {"r²SCAN+rVV10": -5.7, "rev-vdW-DF2": -4.94, "vdW-DF2": -3.98, "RPBE": -4.42}, "agreement": "The 4 functionals agree on the sign. They span 1.72 eV, or 30% of r²SCAN+rVV10's value.", "in_r²SCAN+rVV10": {"geometry": {"about": "A bond here is a distance within 0.4 Å of the sum of two covalent radii, or 0.3 Å with H.", "binding": "It is split into P (bonded to the surface's Ta) and 3 × H (bonded to the surface's Ta). Within the adsorbate 3 P–H bonds opened.", "bonds_to_the_surface": {"adsorbate P (which had bonds to 3 H) to surface Ta": {"ang": [2.43, 2.44, 2.61, 2.93], "bond_index_ICOBI": [0.79, 0.77, 0.56, 0.29]}, "adsorbate H (which had bonds to 1 P) to surface Ta": {"ang": [1.96, 1.96, 1.99, 2.03, 2.04, 2.05, 2.06, 2.06, 2.06], "bond_index_ICOBI": [0.28, 0.28, 0.25, 0.22, 0.24, 0.23, 0.21, 0.23, 0.23]}}, "height_of_its_lowest_P_over_the_outermost_Ta_ang": 1.67, "largest_move_in_the_slab_but_for_H_ang": {"Ta": 0.2}, "shortest_distance_to_its_periodic_images_ang": 5.48}, "rVV10's_term_within_the_whole_eV": -0.26, "bader_charges_e": {"net_on_the_adsorbate's_atoms": -2.84, "at_its_closest_bonds_before_and_after": {"adsorbate H (which had bonds to 1 P)": [-0.51, -0.58], "adsorbate P (which had bonds to 3 H)": [1.52, -1.09], "surface Ta": [-0.13, 0.4]}}, "dipole_of_the_free_adsorbate_debye": 0.64, "work_function_clean_and_covered_eV": [4.98, 4.97], "d_band_centre_of_the_clean_site_from_the_fermi_level_eV": {"Ta": 1.24}, "other_relaxed_structures": [{"binding": "It is split into HP (bonded to the surface's Ta) and 2 × H (bonded to the surface's Ta). Within the adsorbate 2 P–H bonds opened.", "energy_from_the_same_zero_eV": -5.11}], "structure": {"about": "In Å, from the slab's nearest atom, with z along the outward normal.", "cell_ang": [[11.41, 0.0, 0.0], [-3.803, 10.757, 0.0], [0.0, 0.0, 24.0]], "adsorbate": ["P -0.24 4.22 1.70", "H 0.40 1.58 1.08", "H -1.55 7.18 1.11", "H 2.47 4.49 1.07"], "nearest_atoms_of_the_slab": ["Ta 0.00 0.00 0.00", "Ta 3.84 5.37 -0.01", "Ta -2.92 8.10 0.01", "Ta 1.02 5.50 0.06", "Ta -0.07 8.12 0.05", "Ta 1.80 2.76 0.18", "Ta -1.05 2.62 0.06", "Ta -1.93 5.42 0.13", "Ta 2.88 0.03 0.00", "Ta 4.75 2.66 0.00", "Ta 2.83 4.04 -2.22", "Ta 0.94 1.37 -2.22", "Ta -0.97 6.75 -2.21", "Ta 2.83 8.11 -0.01", "Ta -2.89 0.00 -0.01", "Ta -4.79 5.42 0.02"]}}, "as_the_other_functionals_relaxed_it": {"rev-vdW-DF2": {"lattice_longer_by_percent": 0.2, "bond_from_its_P_to_Ta_ang": 2.45}, "vdW-DF2": {"lattice_longer_by_percent": 2.7, "bond_from_its_P_to_Ta_ang": 2.5}, "RPBE": {"lattice_longer_by_percent": 1.4, "bond_from_its_P_to_Ta_ang": 2.46}}, "orbital_levels_from_the_vacuum_eV": {"about": "An empty level within 1.2 eV of the vacuum is left out.", "r²SCAN+rVV10": {"free_adsorbate": {"highest_filled": -6.95}}}, "runs_below": "They are those on the slab with its adsorbate, and any that ran out of memory. The references' had like inputs, and are left out with their warnings. The first steps were stopped after six on purpose, which the DFT code can call a failure.", "run_times": ["relaxations with a learned potential, and not DFT (68 atoms): 29 s on one shared H100.", "search for poses with the learned potential PET-MAD-S 1.6.0 and D3 (68 atoms): 337 s on 16 vCPUs (Intel Xeon).", "run in the DFT code that needed more memory, 17 runs: 201 to 841 s each on 8 vCPUs (AMD EPYC, Intel Xeon).", "r²SCAN+rVV10 first steps from several poses in the DFT code, 4 runs (68 atoms): 879 to 1,881 s each on 16 vCPUs (AMD EPYC, Intel Xeon).", "r²SCAN+rVV10 relaxation, 8 runs (68 atoms): 560 to 1,885 s each on 16 vCPUs (AMD EPYC, Intel Xeon).", "r²SCAN+rVV10 single point (68 atoms): 826 s on 16 vCPUs (AMD EPYC).", "r²SCAN+rVV10 single point (68 atoms): 669 s on 8 vCPUs (AMD EPYC).", "rev-vdW-DF2 relaxation (68 atoms): 490 s on 8 vCPUs (AMD EPYC).", "rev-vdW-DF2 single point (68 atoms): 230 s on 8 vCPUs (AMD EPYC).", "vdW-DF2 relaxation (68 atoms): 381 s on 16 vCPUs (AMD EPYC).", "vdW-DF2 single point (68 atoms): 291 s on 8 vCPUs (AMD EPYC).", "RPBE relaxation (68 atoms): 666 s on 8 vCPUs (AMD EPYC).", "RPBE single point (68 atoms): 154 s on 8 vCPUs (AMD EPYC)."]}